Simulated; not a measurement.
{"formula": "Tl2UOF5", "space_group": "I4mm", "property": "magnetic ground state among collinear orders", "method": {"name": "r²SCAN+rVV10", "program": "dft", "known_error": "On compounds of Ce, Yb and the actinides in our tests, it told rightly whether a magnet has a net moment or is an antiferromagnet in 29 of 41, and gave moments to 30 of 43 that have no magnetic order. Its competing phases and elements may have used any of our builds. Put on one zero, their energies agreed within 0.13 meV per atom in nine of ten, but about one magnetic run in fifty ended in another state."}, "notes": ["The moments are spins alone, and a site's is that within a sphere whose radius is about 0.4 of its atom's shortest bond.", "The values with spin–orbit coupling rest on a further run, with no atom moved and the spins started along c. All the others leave it out. A small change in an actinide's spin doesn't show that the coupling matters little.", "A partly filled 5f shell has several states in r²SCAN, and a calculation can end in one that is up to 0.1 eV per atom above the lowest, with another gap and another ranking of the magnetic orders.", "The moments on uranium are the spins alone, without the orbital moment, which opposes the spin and is usually as large or larger. The real moments on uranium, and their order, may be quite different, or they may vanish.", "r²SCAN puts the filled 5f levels of uranium too high and the empty ones too low, so the real gap may be much wider than r²SCAN's, as it was by 1.5 to 2 eV in our tests of three dioxides.", "With spin–orbit coupling a gap in r²SCAN+rVV10 is usually too narrow, so it needn't be nearer the real one than the gap without."], "caution": "Some of these results are doubtful; see the notes after them.", "values": {"magnetic_order": "antiferromagnetic", "kind_of_order_is_decided_in_this_method": false, "net_moment_μB_per_formula_unit": 0.0, "site_moments_μB": {"U": [0.77, -0.77], "O": [0.05, -0.05]}, "with_spin_orbit": {"sizes_of_spin_moments_μB": {"U": 0.72}}, "without_it_on_the_same_k_points": {"sizes_of_spin_moments_μB": {"U": 0.77}}, "list_of_orders": [{"order": "the ground state's order (spins opposed in none of the U–U pairs at 6.15 Å and all at 6.20 Å)", "energy_meV_per_magnetic_atom": -0.4}, {"order": "spins opposed in all of the U–U pairs at 6.15 Å and half at 6.20 Å", "energy_meV_per_magnetic_atom": -0.4}, {"order": "spins opposed in half of the U–U pairs at 6.15 Å and half at 6.20 Å", "energy_meV_per_magnetic_atom": -0.3}, {"order": "parallel spins", "energy_meV_per_magnetic_atom": 0}]}, "structure": {"cell": {"a": 6.154, "c": 8.822}, "sites": [["Tl", "4b", 0, 0.5, 0], ["U", "2a", 0, 0, 0.2528], ["O", "2a", 0, 0, 0.4656], ["F", "2a", 0, 0, 0.0128], ["F", "8c", 0.2471, 0.2471, 0.2411]], "relaxed_in": "r²SCAN+rVV10", "starting_structure": "a calculated one from the Alexandria database"}, "ground_state": {"method": "r²SCAN+rVV10", "program": "dft", "energy_above_hull_meV_per_atom": 103}, "notes_on_the_results": {"notes": ["By their coarse meshes of k-points, the list's energies can be several meV off.", "The lowest orders that were compared lie within 1 meV per magnetic atom of each other, so in this method the crystal would order only below about 10 K, if at all, unless other pairs of spins couple more strongly.", "The crystal's strongest bonds, judged by their lengths, formed layers before its relaxation, and now form a three-dimensional network.", "The magnetic order is undecided, since the lowest states are too close to rank with confidence. One of them has a net moment of 1.0 μB per formula unit, and the values are for another. Spins are parallel out to 6.15 Å, and opposed in all of the U–U pairs at 6.20 Å and in none at 8.70 Å. The spins form alternating (001) layers, 4.4 Å apart. With its spins parallel, the net moment is 1.00 μB per formula unit, which counts the spin outside the spheres too.", "This is the lowest state found from five collinear starts. The list's distances and energies, per U, are from rougher runs with fewer k-points, on the structure relaxed from parallel spins. With the full k-points, and relaxed only where that promised a gain, this state lies 0.4 meV per U below parallel spins. Relaxing this order promised next to no gain, so its structure is the one to which the parallel start relaxed. The gap depends on the order: in r²SCAN+rVV10 and on the same k-points, another state, with a net moment of 1.0 μB per formula unit, has a gap that is 0.07 eV narrower. The list leaves out the state without moments, which lies at +590."]}}